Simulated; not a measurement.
{"formula": "NaEuCoH6", "space_group": "F-43m", "property": "magnetic ground state among collinear orders", "method": {"name": "r²SCAN", "program": "dft", "known_error": "On compounds whose moments are Eu's in our tests, it told rightly whether a magnet has a net moment or is an antiferromagnet in 40 of 65, gave a net moment to 25 of the 51 antiferromagnets, and gave moments to all 6 that have no magnetic order. Its competing phases and elements may have used any of our builds. Put on one zero, their energies agreed within 0.13 meV per atom in nine of ten, but about one magnetic run in fifty ended in another state."}, "notes": ["The moments are spins alone, and a site's is that within a sphere whose radius is about 0.4 of its atom's shortest bond.", "The polarisation is averaged over about 0.1 eV.", "r²SCAN can make the volume of a compound of divalent Eu 5% too small.", "r²SCAN can choose the wrong magnetic order in a metal."], "caution": "Some of these results are doubtful; see the notes after them.", "values": {"magnetic_order": "ferromagnetic", "kind_of_order_is_decided_in_this_method": true, "net_moment_μB_per_formula_unit": 7.0, "magnetisation_T": 0.91, "site_moments_μB": {"Eu": 6.64, "Co": 0.11}, "spin_polarisation_at_fermi_level_percent": 99, "whole_band_gap_of_the_insulating_spin_eV": 2.57, "list_of_orders": [{"order": "parallel spins", "energy_meV_per_magnetic_atom": 0}, {"order": "spins opposed in half of the Eu–Eu pairs at 5.02 Å and 2/3 at 7.10 Å", "energy_meV_per_magnetic_atom": 11.1}, {"order": "spins opposed in half of the Eu–Eu pairs at 5.02 Å and all at 7.10 Å", "energy_meV_per_magnetic_atom": 11.1}, {"order": "spins opposed in 2/3 of the Eu–Eu pairs at 5.02 Å and none at 7.10 Å", "energy_meV_per_magnetic_atom": 13.3}]}, "structure": {"cell": {"a": 7.095}, "sites": [["Na", "4a", 0, 0, 0], ["Eu", "4b", 0.5, 0.5, 0.5], ["Co", "4c", 0.25, 0.25, 0.25], ["H", "24g", 0.032, 0.25, 0.25]], "relaxed_in": "r²SCAN", "starting_structure": "a calculated one, made by putting other elements into a structure from the Materials Project or the Crystallography Open Database and relaxing it with the learned potential PET-OMat"}, "ground_state": {"method": "r²SCAN", "program": "dft", "energy_above_hull_meV_per_atom": 0}, "notes_on_the_results": {"notes": ["By their coarse meshes of k-points, the list's energies can be several meV off.", "This is the lowest state found from five collinear starts. The list's distances and energies, per Eu, are from rougher runs with fewer k-points, on the structure relaxed from parallel spins. With the full k-points, and relaxed only where that promised a gain, the best other state (spins opposed in half of the pairs at 5.02 Å and all at 7.10 Å) lies 11.1 meV per Eu higher. The list leaves out further states, from +13.5 up.", "It is a half-metal, with its gap in the minority spin. r²SCAN puts europium's filled 4f states too high, which often closes a gap, and then makes its magnetic order and spin polarisation unreliable. In that functional the crystal's electrons nearly fill whole bands, so the real one may well be a semiconductor."]}}